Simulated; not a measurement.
{"what": "the As 3d XPS line, atom by atom", "series": ["the As 3d line in this stack, by the atom's bonds and depth, with typical atoms of the commonest and the most unlike bondings", "the As 3d line of As in each bonding at an interface, from that of the In₀.₅Ga₀.₅As there, by the stack"], "stack": "Al₂O₃ on In₀.₅Ga₀.₅As(110)", "model": "The clean cell has 262 atoms and is 11.8 × 12.5 Å in the plane. It repeats 18 Å of In₀.₅Ga₀.₅As and 12 Å of amorphous Al₂O₃, with no vacuum. The cell is a periodic stack of 18 Å of In₀.₅Ga₀.₅As(110), at its own r²SCAN lattice in the plane, and 12 Å of amorphous Al₂O₃, of about 3.2 g/cm³. The alloy is ordered, with In and Ga in alternate (110) planes, and Ga in the outer ones. The channel's two faces have 8 Ga–O, 4 As–Al, 2 Ga–H and 2 As–H bonds. The film has just enough oxygen to close every shell. The learned potentials NEP89 and PET-MAD melted the film and cooled it over about 110 ps, with restraints that kept the faces' chosen bonds, the layers and a small dipole, and kept it from crystallising. It was chosen from several such quenches for a clean gap and a weak field in the channel, in r²SCAN. r²SCAN made and undid 12 defects in it, to let it settle, and relaxed its atoms and its period. A real interface has many local structures, and this is only one model. Its faces' As was allowed to bond to the film's metal but not to O, which sets a large dipole. Six As and two Ga atoms there are threefold. In HSE06 the film's bands, and probably its defects' levels with them, lie 1.5 eV lower against the channel than on a cation-terminated (001) face, and the barrier for electrons is 1.2 eV in place of 2.8. Measured barriers are nearer the latter.", "method": "XPS binding energies by ΔSCF in VASP 6.6.1, with plane waves to 420 eV and PAW potentials, in the screened hybrid HSE06, the meta-GGA r²SCAN and the GGA PBEsol, each self-consistent. A binding energy is the total energy with one core electron taken from one atom, less the ground state's, with the atoms held. The valence electrons relax about the hole. The hole is spherical and has no spin, and the other core electrons are frozen, so there are no multiplets, spin–orbit splittings, satellites or widths. The structures were relaxed beforehand in our DFT code's HSE06. The runs have the one k-point (¼, ¼, ¼). The electron leaves the cell, and the hole's periodic images are removed by this study's own solution of Komsa and Pasquarello's model, with the layers' calculated optical permittivities. That leaves a lone hole at its nearest interface, with the thick layer on each side going on for ever, and with any layer of under 8.5 Å between them as it is. No layer has free carriers. The PAW files are Al_GW, As_GW, Ga_d, H, In_d and O. VASP's warning from BRMIX comes once, as a charged cell's run starts from neutral atoms' densities, and is harmless there. Where mixing didn't settle, a run went on by direct minimisation, and any error from FEXCP is that first try's.", "known_errors": "Against measurements, this study's HSE06 values (r²SCAN's at metals) were off on average by 0.32 eV (28.4%) in 55 shifts of atoms at interfaces or defects (with the right sign in 50 of the 51 of 0.3 eV or more), 0.33 eV (12.1%) in 16 shifts between layers (with the right sign in 16 of the 16 of 0.3 eV or more) and 0.42 eV (42% of a typical shift of 1 eV) in 38 lines counted from another element's or from a metal's Fermi level. Our marks are 25% with nine right signs in ten for each of the first two groups, and 0.5 eV for the third. By those, the first misses. Without GeO₂'s values, whose miss led us to change Ge's PAW file, the first group was 0.29 eV (26.6%) off, and the first misses. 49 more measured values have no calculated one. A measured peak's assignment to a bonding is itself often inferred, and some were measured on another shell, as Ga's and Ge's 3d. Of the shifts in the first two groups, As's 2 were 0.53 eV (54%) off. As a test of the frozen core, HSE06's shifts between gas molecules were set against all-electron ΔSCF in PySCF: As 3d was, in one shift, 0.16 eV (4%) too large. In r²SCAN, a cell of twice the area moved six shifts in three clean stacks by up to 0.04 eV (4% of a shift of 1 eV), and a 4 × 4 mesh of k-points by up to 0.01. A shift between two layers includes this model's interface dipole. Its error can only be judged from the band offsets, which have the functional's own error too. In our DFT code's HSE06 its barrier for holes from In₀.₅Ga₀.₅As into amorphous Al₂O₃, as a mean over its interfaces, is 1.04 eV (39%) over one laboratory's measurement.", "conventions": "A shift is positive where the binding energy is higher, and counts from a layer's mean line in the clean stack: As 3d from that of the In₀.₅Ga₀.₅As. A mean line is that of the layer's regular inner atoms, with their mean initial state and the mean screening of up to three of them. A shift's initial-state part is that of the core's Kohn–Sham level in the ground state, and its final-state part is the rest, which comes from how the hole is screened. Each binding energy is calculated as a difference from the same line in a gas. A shift uses no measured value. The valence edge of In₀.₅Ga₀.₅As is its bulk's, at the layer's middle in the clean stack, in each functional's own bands, and a crystal's includes spin–orbit coupling. Its distance from this cell's last filled level is our DFT code's, with r²SCAN's for PBEsol. A measurement from the Fermi level is higher by that level's height over the edge. An IAO charge is an atom's charge in our DFT code's intrinsic atomic orbitals, in HSE06, without the hole. Atoms keep their numbers in the clean stack. A depth counts from the plane that divides two layers, which an interface's own atoms can lie on either side of. Interface 1 is the upper (110) face of In₀.₅Ga₀.₅As under Al₂O₃. Interface 2 is the lower (110) face of In₀.₅Ga₀.₅As under Al₂O₃.", "mean_lines": [{"line": "As 3d", "layer": "In₀.₅Ga₀.₅As", "inner_atoms": 33, "of_which_a_hole_counts_in_the_mean": 1, "shift_eV": "the zero", "As 3d binding energy from the valence edge of In₀.₅Ga₀.₅As, less that of gaseous AsH₃ from the vacuum, eV": {"HSE06": -8.47, "r²SCAN": -8.39, "PBEsol": -8.05}, "standard_deviation_of_their_initial_state_shifts_in_PBEsol_eV": 0.05, "slope_of_the_layer's_initial_state_shifts_along_z_in_PBEsol_eV_per_nm": -0.1, "part of the line that is screening by the other layers, in the continuum model, eV": 0.02}], "atoms_with_a_hole": [{"atom": "As102", "place": "0.8 Å into the In₀.₅Ga₀.₅As from interface 1", "bonds_angstrom": {"Ga101": 2.419, "Ga100": 2.487, "In90": 2.555}, "bond_angles_degrees": [93, 104, 104], "iao_charge": -0.29, "As 3d shift, eV": {"HSE06": -0.54, "r²SCAN": -0.5, "PBEsol": -0.48}, "parts_of_PBEsol's_shift_eV": {"initial_state": -0.6, "final_state": 0.12}}, {"atom": "As7", "place": "0.7 Å into the In₀.₅Ga₀.₅As from interface 2", "bonds_angstrom": {"Al221": 2.452, "Ga11": 2.568, "Ga8": 2.573, "In24": 2.673}, "iao_charge": -0.24, "As 3d shift, eV": {"HSE06": 0.28, "r²SCAN": 0.25, "PBEsol": 0.19}, "parts_of_PBEsol's_shift_eV": {"initial_state": 0.09, "final_state": 0.1}}, {"atom": "As9", "place": "1.1 Å into the In₀.₅Ga₀.₅As from interface 2", "bonds_angstrom": {"H120": 1.518, "Ga8": 2.476, "Ga10": 2.556, "In19": 2.667}, "iao_charge": -0.12, "As 3d shift, eV": {"HSE06": 0.6, "r²SCAN": 0.61, "PBEsol": 0.48}, "parts_of_PBEsol's_shift_eV": {"initial_state": 0.16, "final_state": 0.32}}, {"atom": "As22", "place": "2.9 Å into the In₀.₅Ga₀.₅As from interface 2", "bonds_angstrom": {"Ga10": 2.449, "Ga36": 2.489, "In15": 2.631, "In13": 2.638}, "iao_charge": -0.19, "As 3d shift, eV": {"HSE06": 0.1, "r²SCAN": 0.11, "PBEsol": 0.07}, "parts_of_PBEsol's_shift_eV": {"initial_state": 0.02, "final_state": 0.05}}, {"atom": "As54", "place": "9.1 Å into the In₀.₅Ga₀.₅As from interface 2", "bonds_angstrom": {"Ga52": 2.488, "Ga53": 2.488, "In42": 2.619, "In63": 2.624}, "iao_charge": -0.17, "As 3d shift, eV": {"HSE06": 0.01, "r²SCAN": 0.01, "PBEsol": 0.01}, "parts_of_PBEsol's_shift_eV": {"initial_state": 0.01, "final_state": 0.0}}], "agreement_of_the_functionals_on_those_shifts": {"margin": 0.1, "all methods": {"on_each_atom's_sign": {"agree": 3, "disagree": 0, "too_close_to_tell": 2}, "on_each_pair's_order": {"agree": 9, "disagree": 0, "too_close_to_tell": 1}}, "r²SCAN against HSE06": {"on_each_atom's_sign": {"agree": 3, "disagree": 0, "too_close_to_tell": 2}, "on_each_pair's_order": {"agree": 9, "disagree": 0, "too_close_to_tell": 1}, "mean_difference": 0.006, "mean_absolute_difference_as_percent_of_the_mean_size": 5.9, "mean_absolute_difference_in_changes_between_atoms_as_percent_of_their_mean_size": 5.9}, "PBEsol against HSE06": {"on_each_atom's_sign": {"agree": 3, "disagree": 0, "too_close_to_tell": 2}, "on_each_pair's_order": {"agree": 9, "disagree": 0, "too_close_to_tell": 1}, "mean_difference": -0.036, "mean_absolute_difference_as_percent_of_the_mean_size": 19.6, "mean_absolute_difference_in_changes_between_atoms_as_percent_of_their_mean_size": 17.6}}, "PBEsol's initial-state shifts of all the As atoms, with no hole": [{"layer": "In₀.₅Ga₀.₅As", "bonded_to": "two Ga, one Al and one In", "atoms": 4, "mean_eV": -0.09, "range_eV": [-0.43, 0.09]}, {"layer": "In₀.₅Ga₀.₅As", "bonded_to": "two Ga, one H and one In", "atoms": 2, "mean_eV": 0.18, "range_eV": [0.16, 0.19]}, {"layer": "In₀.₅Ga₀.₅As", "bonded_to": "two Ga and one In", "atoms": 6, "mean_eV": -0.34, "range_eV": [-0.6, -0.18]}, {"layer": "In₀.₅Ga₀.₅As", "bonded_to": "two Ga and two In", "atoms": 42, "mean_eV": 0.01, "range_eV": [-0.16, 0.1]}], "median minutes for one hole on 32 CPUs, with each functional starting from the last one's orbitals": {"PBEsol": 5.3, "r²SCAN": 8.5, "HSE06": 47.2}, "run_times": ["single points of the ground state in VASP, in PBEsol, then r²SCAN, then HSE06 (262 atoms): 8,737 s on 32 vCPUs (AMD EPYC).", "single points with a core hole in VASP, in PBEsol, then r²SCAN, then HSE06, 5 runs (262 atoms): 3,299 to 3,858 s each on 32 vCPUs (AMD EPYC)."]}